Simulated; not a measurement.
{"formula": "Cu5Au2Ga2", "space_group": "P-1", "property": "Mössbauer parameters", "of": {"nucleus": "197Au"}, "method": {"name": "r²SCAN", "program": "dft", "known_error": "Those of linear gold(I) were 11 to 38% too small, and those of square-planar gold(III) up to 1.9 mm/s off, most of all where the measured one is near zero."}, "notes": ["Spin–orbit coupling is left out, which can move the gradients at and beside Au. In our tests it moved some heavy elements' by next to nothing, and Bi's in Bi₂Se₃ by over half."], "caution": "The crystal's structure or ground state is in some doubt; see the notes after the results.", "values": {"sites": {"Au": {"isomer_shift_mm_per_s": null, "quadrupole_splitting_mm_per_s": 1.39, "Vzz_1e21_V_per_m2": 12.5, "asymmetry": 0.57, "Vzz_axis": "at 67° to its shortest bond (to Ga)"}}}, "structure": {"cell": {"a": 4.905, "b": 5.02, "c": 6.328, "alpha": 89.33, "beta": 68.53, "gamma": 62.66}, "sites": [["Cu", "1a", 0, 0, 0], ["Cu", "2i", 0.0418, 0.6355, 0.7184], ["Cu", "2i", 0.121, 0.117, 0.5996], ["Au", "2i", 0.4723, 0.2055, 0.8463], ["Ga", "2i", 0.4454, 0.35, 0.3102]], "relaxed_in": "r²SCAN", "starting_structure": "a calculated one from the Alexandria database"}, "ground_state": {"method": "r²SCAN", "program": "dft", "energy_above_hull_meV_per_atom": 80, "magnetic_order": "none"}, "notes_on_the_results": {"notes": ["The parameters are for atoms at rest. Velocities are for the γ ray of 77.3 keV. The splitting has the sign of eQVzz, for the ground level's tabulated quadrupole moment Q of +547 mb (Stone, IAEA, INDC(NDS)-0833, 2021).", "At Au the isomer shift comes out as +1.51 mm/s.", "By Löwdin's projections in the DFT code, Au's d orbitals hold 9.68 electrons, and dxy + dx²−y² − (dxz + dyz)/2 − dz² is 0.00, with z along the axis of Vzz. These counts move charge from anions to cations, so they compare only between sites with like neighbours, and to about 0.03 electron. A positive imbalance makes Vzz more positive, but uneven p orbitals, which aren't counted, often outweigh it.", "The isomer shift is against a source in Pt, from the density at the nucleus by a straight line that is fitted to the measured shifts of 12 sites. It misses those by nearly a fifth of their range, so the shift isn't given as a value.", "The remaining notes are on the crystal's structure and ground state.", "Started from a learned potential's guess instead, DFT relaxes the crystal into another form, with space group P-1 and 13.74 Å³ per atom, which is 45 meV per atom lower, and which the energy above the hull doesn't count."]}, "run_times": {"this_property": ["r²SCAN single point with electric field gradients (9 atoms, 3,264 k-points): 76 s on 16 vCPUs (Intel Xeon).", "r²SCAN single point with electric field gradients on a coarser k-mesh as a check (9 atoms, 1,638 k-points): 35 s on 16 vCPUs (Intel Xeon).", "r²SCAN single point (9 atoms, 700 k-points): 38 s on 16 vCPUs (Intel Xeon).", "Together these used 40 vCPU-minutes."]}}